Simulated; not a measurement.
{"formula": "NaNiIO6", "space_group": "P312", "property": "electric field gradients and quadrupole couplings", "method": {"name": "r²SCAN", "program": "our DFT code", "known_error": "In our tests on 74 crystals, 83 quadrupole couplings of various elements lay typically 10% from the measured ones, and within 25% four times in five, though small ones can be far off."}, "notes": ["The gradients are for atoms at rest. Vzz is the tensor's principal value of largest size. A coupling is the size of eQVzz/h, for the isotope's tabulated quadrupole moment Q (Stone, IAEA, INDC(NDS)-0833, 2021).", "Spin–orbit coupling is left out, which can move the gradients at and beside I. In our tests it moved some heavy elements' by next to nothing, and Bi's in Bi₂Se₃ by over half.", "The gradient at Ni is less sure than the known error says. In our repeats of gradients over 0.3 × 10²¹ V/m² that passed our other checks, our DFT code's and VASP's sizes differed by over a quarter at 17 of 48 sites of Ni and 12 of 44 of Ir, against 4% of all others.", "The remaining notes are on the crystal's structure and ground state.", "The gap in r²SCAN is typically 20 to 30% too narrow, by our tests."], "structure": {"cell": {"a": 4.935, "c": 5.189}, "sites": [["Na", "1a", 0, 0, 0], ["Ni", "1d", "1/3", "2/3", 0.5], ["I", "1f", "2/3", "1/3", 0.5], ["O", "6l", 0.003, 0.3737, 0.7019]], "relaxed_in": "r²SCAN", "starting_structure": "a calculated one from the Materials Project"}, "values": {"sites": {"Na": {"Vzz_1e21_V_per_m2": -0.68, "asymmetry": 0.0, "isotope": "23Na", "quadrupole_coupling_size_MHz": 1.7, "highest_NQR_line_MHz": 0.849}, "Ni": {"Vzz_1e21_V_per_m2": 0.87, "asymmetry": 0.0, "isotope": "61Ni", "quadrupole_coupling_size_MHz": 3.39, "highest_NQR_line_MHz": 1.7}, "I": {"Vzz_1e21_V_per_m2": 4.22, "asymmetry": 0.0, "Vzz_axis": "along c", "isotope": "127I", "quadrupole_coupling_size_MHz": 70.2, "highest_NQR_line_MHz": 21.1}, "O": {"Vzz_1e21_V_per_m2": -14.3, "asymmetry": 0.69, "isotope": "17O", "quadrupole_coupling_size_MHz": 8.87, "highest_NQR_line_MHz": 2.47}}}, "ground_state": {"method": "r²SCAN", "program": "our DFT code", "energy_above_hull_meV_per_atom": 0, "magnetic_order": "none"}, "notes_on_the_results": {"notes": ["By Löwdin's projections, I's p orbital along the axis of Vzz holds 0.81 electrons, and the two across it 0.83 each on average. These counts move charge from anions to cations, so they compare only between sites with like neighbours, and to about 0.03 electron. In our tests an imbalance of under 0.2 electron followed the gradient poorly."]}, "run_times": {"this_property": ["Our DFT code, r²SCAN single point with electric field gradients (9 atoms, 448 k-points): 10 s on 4 vCPUs (AMD EPYC).", "Our DFT code, r²SCAN single point (9 atoms, 448 k-points): 12 s on 4 vCPUs (AMD EPYC).", "Together these used 88 vCPU-seconds."]}}